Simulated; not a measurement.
{"formula": "BaCuTeF", "space_group": "P4/nmm", "property": "Bader charges", "method": {"name": "r²SCAN, with Bader's analysis of the density", "program": "our DFT code", "known_error": "In our tests on over 100 crystals, our DFT code's and VASP's mean charges of an element differed by 0.01 e in the median, and by about 0.3 e at most, in perchlorates, where our DFT code's match a calculation with all the electrons."}, "notes": ["A Bader charge is not an oxidation state: in a salt it's usually smaller, and in an alloy it also counts how the atoms share the space.", "Our own script averages the atoms' charges, and gives any maximum of the density on a bond between two like atoms of a non-metal or metalloid to those atoms.", "The values leave out spin–orbit coupling.", "The remaining notes are on the crystal's structure and ground state.", "r²SCAN puts Cu's and Ag's filled d levels too high, so such a compound's gap is typically 0.6 to 1.1 eV too narrow, and can close.", "With spin–orbit coupling a gap in r²SCAN is usually too narrow, so it needn't be nearer the real one than the gap without."], "structure": {"origin_choice": 2, "cell": {"a": 4.42, "c": 9.425}, "sites": [["Ba", "2c", 0.25, 0.25, 0.3433], ["Cu", "2a", 0.75, 0.25, 0], ["Te", "2c", 0.25, 0.25, 0.84], ["F", "2b", 0.75, 0.25, 0.5]], "relaxed_in": "r²SCAN", "starting_structure": "a calculated one from the Materials Project"}, "values": {"mean_charges_e": {"Ba": 1.56, "Cu": 0.22, "Te": -0.92, "F": -0.86}, "mean_basin_volumes_Å3": {"Ba": 25.0, "Cu": 15.7, "Te": 36.2, "F": 15.1}}, "ground_state": {"method": "r²SCAN", "program": "our DFT code", "energy_above_hull_meV_per_atom": 0, "magnetic_order": "none"}, "run_times": {"this_property": ["Our DFT code, r²SCAN single point with Bader charges (8 atoms, 196 k-points): 7 s on 4 vCPUs (AMD EPYC)."]}}